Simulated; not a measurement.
{"material": "amorphous Ge₄₀Se₆₀", "family": "selector and phase-change alloys", "design": {"base": "Se", "second": "Ge", "second_percent": 40, "third": null, "third_percent": 0, "fourth": null, "fourth_percent": 0}, "nominal_atomic_percent": {"Ge": 40.0, "Se": 60.0}, "method": "One cell of this glass, which learned potentials quenched from the melt and DFT then relaxed. One cell's values scatter about the glass's. The melts were cooled under a load, which was chosen to bring six trial glasses near their measured densities. So fast a quench leaves more disorder than a real glass has, and the composition may really crystallise or unmix. VASP then calculated the cells in r²SCAN+rVV10 at one k-point, without spin. A cell counts as relaxed if no force is over 0.15 eV/Å. A learned potential proposes how the ions follow a strain or a field, and directions in which it slides are pinned. That can leave one cell's modulus a fifth too high. The moduli are Voigt's averages, an upper bound. Neighbours are counted within 0.4 Å of the sum of their covalent radii but not across four-membered rings, and their means are over the atoms. The mean bond length averages each kind of bond's median. The formation energy is from the elements' crystals and molecules, whose runs had their own cutoff and k-meshes, with no correction. The electrons' responses are plain r²SCAN's. The spectrum is of independent electrons on a finer mesh, with the empty bands raised by HSE06's shift. Tauc's line is fitted where α is 100,000 to 400,000 per cm. The index is at 1550 nm, from that spectrum alone. The index leaves out the defects' absorption, below the Tauc gap or under 0.25 eV in r²SCAN. A nearly gapless cell's index can be a fifth from the others'.", "check_against_measurements": {"summary": "Against measurements on chalcogenide films and glasses, this method's mean error, and its root-mean-square error in a change, were: density 3% low and 4% (32 cases, and 1 with no value); Young's modulus 14% low and 20% (32 cases); index 7% high and 11% (18 cases); dielectric constant κ 4% high and 24% (8 cases, and 2 with no value); Tauc gap 22% low and 29% (27 cases). Over amorphous materials of all sorts, they were 1% high and 2% for 50 bond lengths, and 1% high and 13% for 53 coordination numbers. Between like materials the Tauc gap did no better than predicting no change. There were too few cases to judge dielectric constant κ. No formation energy or thermal conductivity was compared.", "properties": {"density": {"bar": "met", "least_change_taken_as_resolved": "10%"}, "Young's modulus": {"bar": "missed, with an error in a change of 20%, against a bar of 13% and 44% for predicting no change", "least_change_taken_as_resolved": "22%"}, "refractive index": {"bar": "missed, with an error in a change of 11%, against a bar of 3.5% and 22% for predicting no change", "least_change_taken_as_resolved": "13%"}, "mean bond length": {"bar": "missed, with an error in a change of 2.7% among films, against a bar of 2% and 22% for predicting no change", "least_change_taken_as_resolved": "4%"}, "mean coordination number": {"bar": "missed, with an error in a change of 13% (15% among films), against a bar of 10% and 69% for predicting no change", "least_change_taken_as_resolved": "17%"}}, "failed": {"Tauc gap, between like materials": "an error in a change of 29%, against a bar of 9% and 24% for predicting no change"}}, "atoms_in_the_cell": {"Ge": 40, "Se": 60}, "density_g_per_cm3": 4.361, "youngs_modulus_gpa": 19.034, "mean_coordination": 2.74, "mean_bond_length_angstrom": 2.406, "formation_energy_ev_per_atom": -0.181, "bulk_modulus_gpa": 14.825, "shear_modulus_gpa": 7.4, "failures": [], "structure_from_the_learned_potential": {"cubic_cell_side_angstrom": 14.277, "positions_angstrom": {"Ge": [[7.227, 5.037, 5.863], [0.634, 11.211, 13.464], [8.91, 11.207, 10.197], [7.17, 14.175, 2.951], [1.018, 0.244, 6.744], [12.394, 5.292, 3.095], [13.575, 6.296, 11.956], [3.843, 0.707, 10.654], [3.591, 13.96, 13.974], [6.892, 0.255, 11.299], [4.369, 5.586, 4.75], [2.006, 7.843, 10.319], [3.987, 13.229, 4.855], [11.653, 8.874, 13.271], [13.214, 7.945, 2.047], [8.263, 9.974, 2.645], [4.732, 11.302, 1.914], [9.549, 11.614, 5.452], [8.005, 2.717, 0.747], [7.579, 9.095, 12.951], [4.486, 6.432, 8.311], [1.696, 11.099, 6.445], [11.656, 9.252, 4.024], [0.595, 0.739, 12.144], [3.131, 2.155, 5.015], [2.869, 4.297, 10.969], [8.38, 13.082, 12.935], [5.516, 8.766, 0.062], [0.881, 9.712, 9.069], [12.308, 2.311, 1.913], [5.387, 6.866, 11.61], [12.038, 3.381, 10.422], [9.125, 13.736, 7.013], [8.913, 8.385, 5.662], [8.819, 3.061, 11.966], [0.36, 13.975, 1.075], [1.493, 6.561, 4.005], [11.984, 9.162, 10.805], [9.569, 2.726, 3.974], [12.32, 0.797, 8.763]], "Se": [[2.752, 2.395, 9.43], [0.368, 9.149, 6.806], [0.237, 12.684, 5.471], [2.52, 11.381, 8.664], [11.865, 2.956, 4.393], [12.059, 6.582, 13.776], [3.168, 7.451, 5.535], [9.574, 1.474, 13.642], [5.041, 4.33, 6.741], [4.217, 10.639, 13.818], [9.472, 0.422, 3.292], [7.293, 4.239, 13.359], [2.758, 4.575, 3.335], [12.203, 3.082, 8.069], [10.57, 11.357, 3.223], [7.182, 12.231, 1.57], [1.335, 8.151, 2.254], [7.85, 11.93, 8.254], [9.153, 4.211, 2.181], [0.245, 14.236, 8.987], [8.119, 6.791, 7.252], [1.243, 7.5, 12.542], [6.106, 1.691, 1.785], [13.745, 6.118, 5.058], [5.464, 13.705, 9.528], [8.372, 2.982, 6.021], [6.508, 5.796, 3.747], [9.879, 9.083, 9.763], [0.774, 2.336, 5.784], [5.037, 1.517, 12.545], [4.616, 6.622, 13.821], [4.25, 8.658, 10.465], [7.45, 10.229, 5.151], [7.908, 2.034, 10.067], [1.619, 12.018, 1.326], [10.823, 9.653, 6.475], [13.426, 10.921, 10.199], [5.355, 4.934, 10.254], [11.422, 13.226, 7.664], [10.33, 12.571, 11.401], [12.731, 7.094, 9.878], [2.043, 5.803, 9.005], [12.941, 10.091, 0.582], [5.59, 8.906, 2.392], [9.553, 9.563, 14.178], [3.564, 10.888, 4.963], [3.422, 0.067, 6.926], [11.669, 1.141, 11.036], [2.449, 13.285, 11.736], [14.039, 4.117, 1.748], [14.028, 4.006, 11.643], [10.257, 4.755, 11.137], [6.329, 13.707, 5.119], [3.086, 0.317, 3.212], [13.385, 13.333, 13.384], [13.465, 0.342, 2.915], [6.964, 11.009, 11.643], [7.691, 7.305, 11.422], [1.776, 1.44, 0.15], [9.799, 7.574, 3.652]]}}, "structure_relaxed_by_dft": {"cubic_cell_side_angstrom": 14.278, "positions_angstrom": {"Ge": [[7.316, 5.071, 6.768], [0.529, 11.23, 13.374], [8.907, 11.268, 10.182], [7.109, 14.161, 2.894], [0.986, 0.205, 6.597], [12.355, 5.266, 2.954], [13.532, 6.324, 12.02], [3.755, 0.719, 10.665], [3.606, 13.925, 13.995], [6.856, 0.266, 11.257], [4.412, 5.441, 5.046], [1.993, 7.866, 10.437], [3.971, 13.179, 4.781], [11.604, 8.864, 13.284], [13.392, 7.993, 2.249], [8.345, 9.893, 2.667], [4.804, 11.113, 2.081], [9.601, 11.695, 5.357], [7.946, 2.715, 0.72], [7.547, 9.078, 12.884], [4.39, 6.085, 8.258], [1.695, 11.052, 6.484], [11.804, 9.51, 3.827], [0.605, 0.751, 12.134], [3.095, 2.179, 4.921], [2.781, 4.305, 11.12], [8.318, 13.13, 12.933], [5.552, 8.697, 0.055], [0.897, 9.737, 9.19], [12.282, 2.313, 1.806], [5.353, 6.8, 11.562], [12.022, 3.443, 10.375], [9.047, 13.786, 6.887], [9.334, 8.349, 5.643], [8.788, 3.077, 11.898], [0.363, 13.942, 1.081], [1.617, 6.592, 4.012], [11.934, 9.2, 10.831], [9.407, 2.742, 4.029], [12.338, 0.908, 8.633]], "Se": [[2.515, 2.39, 9.573], [0.421, 9.078, 6.947], [0.269, 12.587, 5.351], [2.499, 11.443, 8.695], [11.759, 2.95, 4.271], [11.969, 6.568, 13.778], [3.147, 7.379, 5.668], [9.534, 1.494, 13.589], [4.271, 3.968, 6.923], [4.142, 10.532, 13.996], [9.392, 0.461, 3.142], [7.279, 4.253, 13.313], [2.897, 4.635, 3.321], [12.305, 3.227, 8.025], [10.594, 11.551, 3.117], [7.143, 12.165, 1.589], [1.521, 8.254, 2.313], [7.829, 12.022, 8.259], [8.918, 4.232, 2.22], [0.214, 14.193, 8.836], [9.269, 6.686, 7.198], [1.199, 7.514, 12.659], [6.013, 1.623, 1.666], [13.712, 6.331, 4.839], [5.385, 13.78, 9.481], [8.284, 2.845, 6.053], [6.637, 6.017, 4.584], [9.899, 9.186, 9.646], [0.704, 2.289, 5.619], [5.008, 1.512, 12.533], [4.637, 6.57, 13.804], [4.236, 8.657, 10.533], [7.653, 10.07, 5.216], [7.872, 2.035, 10.011], [1.626, 11.976, 1.243], [11.136, 9.888, 6.279], [13.399, 10.963, 10.237], [5.249, 4.782, 10.326], [11.407, 13.4, 7.467], [10.311, 12.598, 11.45], [12.773, 7.157, 9.914], [1.933, 5.819, 9.163], [12.959, 10.083, 0.542], [5.81, 8.724, 2.392], [9.489, 9.556, 14.185], [3.575, 10.83, 5.018], [3.38, 0.083, 6.823], [11.679, 1.183, 10.927], [2.422, 13.259, 11.729], [14.07, 4.09, 1.69], [13.944, 4.018, 11.721], [10.196, 4.791, 11.039], [6.315, 13.641, 5.074], [3.146, 0.207, 3.057], [13.332, 13.39, 13.384], [13.4, 0.32, 2.876], [6.942, 11.042, 11.622], [7.648, 7.336, 11.3], [1.778, 1.423, 0.15], [10.026, 7.743, 3.453]]}}, "run_times": ["melt and quench on a learned NEP in LAMMPS, and an anneal on PET-MAD-S 1.6, 6 runs (100 atoms): 774 to 871 s each on 4 vCPUs (AMD EPYC, Intel Xeon).", "r²SCAN+rVV10 relaxation in VASP, 6 runs (100 atoms): 410 to 1,213 s each on 16 vCPUs (AMD EPYC, Intel Xeon).", "r²SCAN response to a field in VASP, 4 runs (100 atoms): 909 to 3,490 s each on 16 vCPUs (AMD EPYC, Intel Xeon).", "r²SCAN+rVV10 force constants in VASP, 4 runs (100 atoms): 427 to 742 s each on 16 vCPUs (AMD EPYC, Intel Xeon).", "r²SCAN+rVV10 elastic constants in VASP, 6 runs (100 atoms): 644 to 2,364 s each on 16 vCPUs (AMD EPYC, Intel Xeon).", "HSE06 levels in VASP, 4 runs (100 atoms): 181 to 262 s each on 16 vCPUs (AMD EPYC, Intel Xeon).", "r²SCAN optical spectrum in VASP, 4 runs (100 atoms): 479 to 641 s each on 16 vCPUs (AMD EPYC, Intel Xeon)."]}